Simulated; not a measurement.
{"formula": "Y2CoRhB2N2", "space_group": "P-4m2", "property": "a calculation that gave no result", "of": {"calculation": "the spins' linear response", "settings": {"transition": "Curie", "functional": "r2SCAN"}}, "method": {"name": "the spins' linear response, for the crystal as relaxed in r²SCAN", "program": "dft"}, "caution": "The crystal's structure or ground state is in some doubt; see the notes after the results.", "structure": {"cell": {"a": 3.559, "c": 7.515}, "sites": [["Y", "2g", 0, 0.5, 0.3355], ["Co", "1a", 0, 0, 0], ["Rh", "1b", 0.5, 0.5, 0], ["B", "2g", 0, 0.5, 0.8452], ["N", "2g", 0, 0.5, 0.6453]], "relaxed_in": "r²SCAN", "starting_structure": "a calculated one from the Open Quantum Materials Database"}, "ground_state": {"method": "r²SCAN", "program": "dft", "energy_above_hull_meV_per_atom": 1, "magnetic_order": "ferromagnetic", "kind_of_order_is_decided_in_this_method": false}, "notes_on_the_results": {"notes": ["The calculation in r²SCAN gave no ordering temperature. In this calculation the moments die, so there is nothing to couple.", "The remaining notes are on the crystal's structure and ground state.", "The magnetic order is undecided, since the lowest states are too close to rank with confidence. DFT often gives a metal weak moments that the real one lacks, so this one's may not be real."]}, "run_times": {"this_calculation": ["r²SCAN single point (8 atoms, 144 k-points, spin-polarised, light settings): 11 s on 4 vCPUs (AMD EPYC)."]}}